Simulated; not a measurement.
{"formula": "Ag3Au6Ge", "space_group": "P2_1/m", "property": "plasma frequency and Fermi velocity", "method": {"name": "r²SCAN", "program": "The DFT code and BoltzTraP2 26.3.1", "known_error": "In our tests on 28 metals, its plasma frequencies missed the measured ones by 13% in the median and were mostly too high, most of all in the magnets Fe and FeSn, at 1.7 and 2.6 times the measured."}, "notes": ["BoltzTraP2 interpolated the bands from 9253 irreducible k-points. The sums over the Fermi surface are at 300 K, without spin–orbit coupling. The plasma frequency is Drude's, unscreened. All electrons are taken to have one mean free path λ, which isn't calculated. Correlations that make electrons heavier are left out."], "structure": {"cell": {"a": 7.691, "b": 4.801, "c": 10.019, "beta": 108.83}, "sites": [["Ag", "2e", 0.0981, 0.25, 0.232], ["Ag", "2e", 0.2989, 0.25, 0.033], ["Ag", "2e", 0.695, 0.25, 0.6317], ["Au", "2e", 0.0944, 0.25, 0.7307], ["Au", "2e", 0.2856, 0.25, 0.5306], ["Au", "2e", 0.4943, 0.25, 0.3346], ["Au", "2e", 0.5019, 0.25, 0.8337], ["Au", "2e", 0.6988, 0.25, 0.1322], ["Au", "2e", 0.9, 0.25, 0.932], ["Ge", "2e", 0.8751, 0.25, 0.4197]], "relaxed_in": "r²SCAN", "starting_structure": "a calculated one from the Alexandria database"}, "values": {"plasma_frequency_eV": 5.16, "rms_fermi_velocity_1e5_m_per_s": 7.8, "resistivity_times_mean_free_path_1e-16_ohm_m2": 15.1, "lowest_plasma_frequency_eV": 4.73, "highest_plasma_frequency_eV": 5.83, "resistivity_times_mean_free_path_along_best_axis_1e-16_ohm_m2": 12.5, "resistivity_times_mean_free_path_along_worst_axis_1e-16_ohm_m2": 17.3}, "ground_state": {"method": "r²SCAN", "program": "dft", "energy_above_hull_meV_per_atom": 58, "magnetic_order": "none"}, "notes_on_the_results": {"notes": ["The plasma frequency is 5.83 eV along b, 4.86 at 3° from the normal to the ab plane and 4.73 at 3° from a, with a root mean square of 5.16. On their own k-mesh, these sums have 0.29 states per eV and atom at the Fermi level.", "The resistivity times λ is 12.5 × 10⁻¹⁶ Ω m² along b, 16.7 at 8° from c and 17.3 at 8° from the normal to the bc plane, with a harmonic mean of 15.1."]}, "run_times": {"this_property": ["r²SCAN single point with band energies, 39 runs (20 atoms, 120 k-points): from 40 s (bands at 63 k-points) to 3.0 min (bands at 448 k-points) on 16 vCPUs (Intel Xeon), summing to 90 min.", "BoltzTraP2, band interpolation and Boltzmann transport, 4 runs (20 atoms, 10 bands): from 4 s (63 irreducible k-points) to 17 s (1,180 irreducible k-points) on 4 vCPUs (AMD EPYC), summing to 34 s.", "BoltzTraP2, band interpolation and Boltzmann transport, 2 runs (20 atoms, 10 bands): 31 s (3,408 irreducible k-points) and 4.1 min (9,253 irreducible k-points) on 32 vCPUs (AMD EPYC).", "Together these used 26 vCPU-hours."]}}